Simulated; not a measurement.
{"formula": "CdGaON", "space_group": "Pca2_1", "property": "point defect", "of": {"defect": "O on N's site"}, "method": {"name": "r²SCAN supercell at one k-point, searched from several starting structures in PBEsol, relaxed in VASP, given its energies by single points in our DFT code, corrected for its size, and set against HSE06's band edges", "program": "VASP 6.6.1 for the supercells' structures, with our DFT code for their energies, our DFT code for the band edges and the permittivity, and pydefect 0.10.1 for the correction", "known_error": "This sort of defect wasn't checked systematically, but donors' levels deeper than 0.1 eV were 0.4 eV from measured ones on average, and anion vacancies' 0.6 eV; formation energies were 0.5 eV off for Schottky and Frenkel pairs, nearly all in halides, and a like calculation of neutral oxygen vacancies was 0.8 eV off. All those tests but the oxygen vacancies' had VASP's energies for the supercells, and not our DFT code's. The cells weren't relaxed again in our DFT code, which would usually change the energies only slightly."}, "notes": ["Charges from +1 to −1 were calculated, in a supercell of 64 atoms whose images lie 10.5 Å apart. There, at one mean-value k-point, away from Γ, VASP relaxed ten defect structures with PBEsol, and then, with r²SCAN, the best at each charge that the defect held. A relaxation stops, often at its first step in the second functional, once it is predicted to gain under 4 meV more in the first or 8 meV in the second, and that gain is counted. One that runs out of steps may have up to 50 meV left. The size correction (after Kumagai and Oba) uses a static permittivity of 10.1 to 12.8 by axis.", "Only the nearest neighbours are listed, so longer bonds may be left out.", "The remaining notes are on the crystal's structure and ground state.", "The gap of an oxide of Zn, Cd, In or tetravalent Sn in r²SCAN is often half the real one."], "caution": "Some of these results are doubtful; see the notes after them.", "values": {"host_band_gap_eV": 1.65, "stable_charges": [1, 0], "further_charges_may_be_stable": true, "transition_levels": [{"charges": "+1/0", "above_valence_band_eV": 1.63, "below_conduction_band_eV": 0.02, "kind": "shallow donor"}], "formation_energy_with_fermi_level_at_valence_band_top_eV": {"+1": -1.94, "0": -0.31}, "formation_energy_with_fermi_level_in_mid_gap_eV": -1.12, "growth_for_these_energies": {"chemical_potentials_from_elements_at_0_K_eV": {"O": -2.61, "N": 0.0}, "in_equilibrium_with": ["the phases into which the crystal would decompose, in its place", "solid GaN from the Materials Project", "solid Ga₂O₃ from the Materials Project"]}}, "structure": {"cell": {"a": 5.803, "b": 6.92, "c": 5.347}, "sites": [["Cd", "4a", 0.0711, 0.1448, 0], ["Ga", "4a", 0.0909, 0.6051, 0.0097], ["O", "4a", 0.0479, 0.1516, 0.4268], ["N", "4a", 0.1042, 0.5937, 0.3694]], "relaxed_in": "r²SCAN", "starting_structure": "a calculated one from the Open Quantum Materials Database"}, "ground_state": {"method": "r²SCAN", "program": "our DFT code", "energy_above_hull_meV_per_atom": 51, "magnetic_order": "none"}, "notes_on_the_results": {"notes": ["Its formation energy is below zero at every Fermi level, so either the crystal takes up this defect in bulk, or a competing phase that would limit it isn't listed.", "Aligned by the mean electrostatic potential, HSE06's valence-band top lies 0.55 eV below r²SCAN's, and its conduction-band bottom 0.23 eV above r²SCAN's, whose gap is 0.87 eV with the supercell's settings. Unless it is said below, a deep level stays put while those edges move, so its depth changes by that edge's shift.", "The formation energies and levels are from single points in our DFT code with r²SCAN, at the same k-point, on the structures that VASP relaxed: the perfect cell's and the defect's at a charge of +1. The elements' energies are our DFT code's too, as the chemical potentials are. The structures, the spins, the orbitals that decide which states count and the band masses are VASP's. So are r²SCAN's own gap and band edges above.", "The level (+1/0) is shallow: no deeper state of its electron was found by a search that began in PBEsol, and a hydrogen-like model with a calculated band mass of 0.16 free-electron masses binds it by roughly 0.017 eV.", "At a charge of +1, it has 3 Ga at 1.98 Å and 1 Cd at 2.30 Å, where N had 3 Ga at 1.93 Å and 1 Cd at 2.19 Å.", "By these energies the crystal can't form from N₂ and O₂ at 1000 K and 1 bar (−1.03 eV for N and −1.10 eV for O), so, of the growths that its competing phases allow, the one that needs the least of those gases is taken, whether or not it is the best. These energies put the crystal 48 meV per atom above its competing phases of other formulas, so it is taken as level with them, which narrows the chemical potentials' range or fixes them.", "At a charge of −1 the extra electrons spread widely from each of the search's usual starting structures that settled in PBEsol, whose conduction band lies too low. So four distorted starting structures were relaxed again at a k-point where that band lies 0.99 eV higher. None gave a settled structure with those electrons localised in the gap. A DX centre isn't ruled out."]}, "run_times": {"this_property": ["Our DFT code, r²SCAN single point (16 atoms, 48 k-points): 13 s on 4 vCPUs (Intel Xeon 6975P-C).", "Our DFT code, HSE06 single point (16 atoms, 90 k-points): 99 s on 16 vCPUs (AMD EPYC).", "Our DFT code, r²SCAN single point with band energies (16 atoms, 108 k-points, bands at 4 k-points): 3 s on one H100 GPU.", "Our DFT code, r²SCAN DFPT Γ-point phonons, permittivity and Born charges with their ground state (16 atoms, 120 k-points, 1,188-point k-mesh for the density and further k-points of its own for the field's response): 8.2 min on 16 vCPUs (AMD EPYC).", "pydefect, finite-size charge corrections, 9 runs: 2 to 4 s each on 4 vCPUs, summing to 21 s.", "Our DFT code, r²SCAN single point, 2 runs (64 atoms, 1 k-point): 22 s and 58 s (charged cell) on 4 vCPUs (Intel Xeon).", "Its runs, timed or not, include those on the perfect crystal, and any on an element, but not those behind its hull of competing phases."]}}